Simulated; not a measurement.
{"formula": "HfMnZn17", "space_group": "R3m", "property": "orbital make-up of the electronic states", "method": {"name": "r²SCAN, with Löwdin's projections of the states", "program": "our DFT code", "known_error": "In our tests on 61 crystals, our DFT code and VASP agreed within 0.05 eV on a centre and 1 point on a share nine times in ten, but another choice of orbitals often changes a share by 10 to 60% of itself, and typically moves a centre by 0.1 eV, or by 0.3 for an early metal's d and 0.7 for a metal's p."}, "notes": ["Our DFT code projects the states on free atoms' orbitals, made orthogonal by Löwdin's method, and our own script averages over energy, so counts and shares are approximate.", "A shell's centre is the mean energy of the middle 80% of its filled states, over all its element's atoms, and its marks are the means around their 10% and 90% points. Its count includes its share of the bonds, so a formally empty shell has one too.", "In our tests against measurement (in arXiv:1505.05245 and arXiv:2007.11150), r²SCAN put the d states of Zn and Cd 1.6 to 3.2 eV too high.", "Energies are from the Fermi level, and states are counted down to −12 eV, or −17 for Hf 5d and Zn 3d. A shell may have gaps between its marks, so its centre is a mean and needn't be a level. Weight in a distant band can pull a mark far out, and the centre too.", "Densities of states are of both spins, and are converged to about 5%, except beside narrow peaks and in dips. Those at the Fermi level are averaged over about 0.1 eV, so beside a steep edge they take in its tail.", "These states are calculated without spin–orbit coupling, which would split Hf 5d.", "The remaining notes are on the crystal's structure and ground state.", "r²SCAN can give a metal moments that are too large, or that the real one lacks, and can choose the wrong order."], "caution": "Some of these results are doubtful; see the notes after them.", "values": {"filled_shells": {"Hf 5d": {"electrons_per_atom": 4.0, "centre_eV": -2.11, "lower_mark_eV": -6.5, "upper_mark_eV": -0.4}, "Mn 3d": {"electrons_per_atom": 5.6, "centre_eV": -3.6, "lower_mark_eV": -4.5, "upper_mark_eV": -1.7}, "Zn 3d": {"electrons_per_atom": 10.0, "centre_eV": -8.02, "lower_mark_eV": -8.8, "upper_mark_eV": -7.4}}, "states_at_the_fermi_level_per_eV_per_atom": 0.22, "mean_states_per_eV_per_atom_in_ranges_from_the_fermi_level": {"−1.5 to 0 eV": 0.28, "−0.3 to 0 eV": 0.22, "0 to 0.3 eV": 0.23, "0 to 1.5 eV": 0.3}, "shares_at_the_fermi_level_percent": {"Hf 5d": 18, "Mn 3d": 11, "Zn 3d": 2, "the rest": 68}, "states_at_the_fermi_level_per_eV_per_atom_of_its_element": {"Hf 5d": 0.76, "Mn 3d": 0.45, "Zn 3d": 0.006}}, "structure": {"cell": {"a": 8.652, "c": 12.966}, "sites": [["Hf", "3a", 0, 0, -0.0008], ["Mn", "3a", 0, 0, 0.2769], ["Zn", "3a", 0, 0, 0.5657], ["Zn", "3a", 0, 0, 0.7667], ["Zn", "9b", 0.1601, 0.8399, 0.1522], ["Zn", "9b", 0.168, 0.832, 0.502], ["Zn", "9b", 0.1691, 0.8309, 0.8409], ["Zn", "18c", 0.0244, 0.3509, 0.3314]], "relaxed_in": "r²SCAN", "starting_structure": "a calculated one from the Alexandria database"}, "ground_state": {"method": "r²SCAN", "program": "our DFT code", "energy_above_hull_meV_per_atom": 37, "magnetic_order": "ferromagnetic"}, "notes_on_the_results": {"notes": ["Within 1.5 eV of the Fermi level the density of states, per eV and atom and averaged over about 0.1 eV, is highest (0.50) at the upper end of that range. Within 1.5 eV of the Fermi level it is lowest (0.19) at +0.35 eV.", "The rest of the states lies in shells that aren't named, such as most elements' outer s, or in no orbital, as between the atoms. At the Fermi level it is so large that the named shells are a poor description. Most metals' empty p shells aren't projected on, so their neighbours' counts and shares take in part of that weight."]}, "run_times": {"this_property": ["Our DFT code, r²SCAN single point with density of states, 2 runs (19 atoms, 10×10×10 k-mesh for the density of states, spin-polarised): 4.4 min (6×6×6 k-mesh) and 9.7 min (9×9×9 k-mesh) on 16 vCPUs (Intel Xeon)."]}}